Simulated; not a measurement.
{"formula": "ZnTe", "space_group": "P6_3mc", "property": "point defect", "of": {"defect": "O on Te's site"}, "method": {"name": "r²SCAN+rVV10 supercell at one k-point, searched from several starting structures in PBEsol, corrected for its size, and set against HSE06's band edges", "program": "VASP 6.6.1, with our DFT code for the band edges and the permittivity, and pydefect 0.10.1 for the correction", "known_error": "This sort of defect wasn't checked systematically, but donors' levels deeper than 0.1 eV were 0.4 eV from measured ones on average, and anion vacancies' 0.6 eV; formation energies were 0.5 eV off for Schottky and Frenkel pairs, nearly all in halides, and a like calculation of neutral oxygen vacancies was 0.8 eV off."}, "notes": ["Charges from +2 to −2 were calculated, in a supercell of 48 atoms whose images lie 11.1 Å apart. There, at one mean-value k-point, away from Γ, VASP relaxed 20 defect structures with PBEsol, and then, with r²SCAN+rVV10, the best at each charge that the defect held. A relaxation stops, often at its first step in the second functional, once it is predicted to gain under 4 meV more in the first or 8 meV in the second, and that gain is counted. One that runs out of steps may have up to 50 meV left. The size correction (after Kumagai and Oba) uses a static permittivity of 9.8 to 10.3 by axis.", "O₂ is taken as no richer than at 1000 K and 1 bar, and all else is at 0 K.", "An electron that might trap itself beside it wasn't sought. Only the nearest neighbours are listed, so longer bonds may be left out.", "The remaining notes are on the crystal's structure and ground state.", "A real form can lie above another if it is made at high pressure or temperature. DFT can also misrank two forms, as r²SCAN puts rutile above anatase, and hcp Co above bcc.", "The gap in r²SCAN+rVV10 is typically 20 to 30% too narrow, by our tests.", "With spin–orbit coupling a gap in r²SCAN+rVV10 is usually too narrow, so it needn't be nearer the real one than the gap without."], "caution": "Some of these results are doubtful; see the notes after them.", "structure": {"cell": {"a": 4.288, "c": 7.065}, "sites": [["Zn", "2b", "1/3", "2/3", 0], ["Te", "2b", "1/3", "2/3", 0.3732]], "relaxed_in": "r²SCAN+rVV10", "starting_structure": "a measured one from the Crystallography Open Database"}, "values": {"host_band_gap_eV": 2.34, "stable_charges": [0, -1, -2], "transition_levels": [{"charges": "0/-1", "above_valence_band_eV": 1.75, "below_conduction_band_eV": 0.59}, {"charges": "-1/-2", "above_valence_band_eV": 2.0, "below_conduction_band_eV": 0.34}], "formation_energy_with_fermi_level_at_valence_band_top_eV": {"0": 1.75, "-1": 3.5, "-2": 5.5}, "formation_energy_with_fermi_level_in_mid_gap_eV": 1.75, "growth_for_these_energies": {"favours_the_defect": "most", "chemical_potentials_from_elements_at_0_K_eV": {"O": -2.27, "Te": 0.0}, "in_equilibrium_with": ["solid ZnO from the Materials Project"]}, "unpaired_electrons": {"0": 0, "-1": 1, "-2": 0}, "capture_of_a_carrier": {"charge_before": -1, "captures": "hole", "zero_phonon_line_eV": 1.75, "relaxation_energy_eV": 0.07, "mean_phonon_energy_meV": null, "huang_rhys_factor": null, "classical_barrier_to_nonradiative_capture_eV": null, "emission_peak_if_radiative_eV": 1.69, "emission_width_at_300_K_eV": 0.14}}, "ground_state": {"method": "r²SCAN+rVV10", "program": "our DFT code", "energy_above_hull_meV_per_atom": 6, "magnetic_order": "none"}, "notes_on_the_results": {"notes": ["Aligned by the mean electrostatic potential, HSE06's valence-band top lies 0.25 eV below r²SCAN+rVV10's, and its conduction-band bottom 0.21 eV above r²SCAN+rVV10's, whose gap is 1.88 eV with the supercell's settings. These values leave out spin–orbit coupling, which narrows the ground state's gap by 0.28 eV. Unless it is said below, a deep level stays put while those edges move, so its depth changes by that edge's shift.", "At a charge of 0, it has 3 Zn at 1.95 Å, where Te had 4 Zn at 2.63 Å (of which 1 Zn is now 3.69 Å away), and lies 0.5 Å off the site. At a charge of −1, with one unpaired electron and 42% of the atoms' spin on four Zn, it has 4 Zn at 2.06 Å, where Te had 4 Zn at 2.63 Å. At a charge of −2, it has 4 Zn at 1.93 to 2.29 Å, where Te had 4 Zn at 2.63 Å, and lies 0.6 Å off the site, and 2 Zn atoms have moved 0.9 to 1.0 Å towards the defect's site.", "At a charge of −1 the defect can capture a hole from the valence-band top, which frees 1.75 eV. The atoms then move, by 11.1 amu^½ Å in mass-weighted distance, and give 0.07 eV to phonons, so the emission peaks at 1.69 eV. Of that relaxation, 0.05 eV is the correction for the cell's size, mostly for the ions' polarisation beyond it. The motion and its forces are only those within the cell. They relax too little within the cell for the phonons' energy to be told from noise, but by a classical estimate the band is 0.14 eV wide at half its height at 300 K. As it came, that energy is 42 meV, for a Huang–Rhys factor of 1.6, which is only for information. The two states' parabolas cross 10.7 eV up, which is the classical barrier to capture without light. Any error in HSE06's gap passes into these energies. With so little relaxation the barrier can't be told from noise either. In our tests in GaN, this method's emission peaks were 0.15 to 0.9 eV too low.", "With the Fermi level at the valence-band top, the formation energy is 3.65 eV at a charge of +2. By these runs that charge is never stable, and in a larger cell the defect may not keep it.", "The remaining notes are on the crystal's structure and ground state.", "The crystal lies 6 meV per atom above another structure of this formula, a measured one (COD 1540181) in space group F-43m."]}, "run_times": {"this_property": ["Our DFT code, r²SCAN single point, 2 runs (4 atoms): 5 s (108 k-points) and 8 s (486 k-points) on 4 vCPUs (AMD EPYC).", "Our DFT code, r²SCAN single point with band energies, 3 runs (4 atoms): from 5 s (108 k-points, bands at 3 k-points) to 9 s (108 k-points, bands at 64 k-points) on 4 vCPUs (AMD EPYC), summing to 21 s.", "Our DFT code, HSE06 single point with band energies (4 atoms, 108 k-points, bands at 2 k-points): 36 s on 16 vCPUs (AMD EPYC).", "Our DFT code, r²SCAN DFPT Γ-point phonons, permittivity and Born charges with their ground state (4 atoms, 196 k-points, 600-point k-mesh for the density and further k-points of its own for the field's response): 79 s on 4 vCPUs (AMD EPYC).", "pydefect, finite-size charge corrections, 20 runs: 2 to 3 s each on 4 vCPUs (AMD EPYC), summing to 48 s.", "Its runs, timed or not, include those on the perfect crystal, and any on an element, but not those behind its hull of competing phases."]}}